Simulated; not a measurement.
{"fragment": "SiH3Cl", "formula": "SiH3Cl", "face": "ScSi(010)", "about": "Part of a network of reactions for the thermal atomic layer deposition of ScSi on itself. The slab was cut from the crystal at rev-vdW-DF2's lattice (a = 3.975, b = 9.870, c = 3.658 Å), and is 7.6 Å thick, with its lowest 50% of atoms held and Sc and Si outermost. In rev-vdW-DF2 it had the lowest surface energy of 26 endings of 9 low-index faces that aren't polar, each in its smallest cell, at chemical potentials midway between those of the film's equilibria with its two neighbouring solids. In rev-vdW-DF2's tests of this slab with Cl, CO and an adatom, a finer k-mesh than the energies' moved an energy of adsorption by up to 0.01 eV (0.6%), a wider cell (where the site was the same) by 0.007 eV (0.3%), and more held layers by 0.02 eV (1.1%), where the percentages are of those energies' mean size. Its low work function can bring the program's warning of density in the vacuum, but 7.5 Å more vacuum moved the energies of HN(CH₃)₂, CH₃ and Br by at most 0.001 eV (0.1% of their binding).", "method": "Plane-wave PAW DFT. rev-vdW-DF2 made the structures and vibrations, from starts that learned potentials proposed, and r²SCAN+rVV10, optB88-vdW and RPBE are single points on those structures. optB88-vdW is close kin to rev-vdW-DF2, so their agreement shows little, and RPBE has no dispersion, so it binds large fragments too weakly. A star marks what is adsorbed. Each fragment is alone in its cell on a clean face, where a film that grows is crowded and rough. Energies are electronic, with no zero-point energy unless they say so. The slab is Sc32Si32, with its lowest 32 atoms held, in a cell of 1.16 nm² by 25 Å, with a dipole correction. Its k-mesh is 2×2 shifted for structures and 3×3 for energies, which are extrapolated from a Gaussian smearing of 0.2 eV. Each energy had a search for lower electronic states. rev-vdW-DF2's also tested for a magnet, and the other methods have spin only where it found one. Free molecules and solids were relaxed in rev-vdW-DF2 too, in cells and meshes of their own, and each method has one cutoff for them and the slab. Atoms count as bonded within 1.22 times the sum of their covalent radii plus 0.1 Å, and hollows of different stacking aren't told apart. Wavenumbers are with the slab held still, so by the reduced mass the stretch of a bond to one of its atoms is too low, by up to about half where that atom is much the lighter.", "search": "The learned potential PET-MAD relaxed 40 starts, which were made by bringing the free molecule down onto the face, and as that could put its centre on the slab, 24 more that were docked. It then tried 16 changes to the lowest. Another learned potential relaxed 96 more starts. DFT relaxed 5 of the proposed structures.", "known_errors": ["Against 9 binding energies of H, O and small molecules on Ru, Rh and Ir, derived from measurements, the mean absolute error was 0.33 eV (29% of the mean size) in rev-vdW-DF2, 0.49 (43%) in r²SCAN+rVV10, 0.33 (29%) in optB88-vdW and 0.29 (25%) in RPBE. In rev-vdW-DF2, all of them were too strong. RPBE's error is mostly that of NH₃ and two alkanes, which it binds too weakly or not at all. In rev-vdW-DF2, 7 differences between them of over 0.2 eV (0.61 on average) were 25% off, and 100% had the right sign. So rev-vdW-DF2 missed our pass mark (0.2 eV and 25%, with differences under 50% off and 85% right in sign). Trends between faces are barely tested. No measured case had a halogen, a precursor or a large ligand, or was on Mo or a compound.", "A random 75 early fragments were searched again, about three times as hard and from another seed. In rev-vdW-DF2 that found a state over 0.1 eV lower (3% of a mean formation energy) in 6 of them, by at most 0.8 eV. The larger ones among them had had about 50 to 65 starts on PET-MAD, where later ones have 112."], "first_starts_that_became_something_else_on_PET-MAD": {"SiH3* + Cl*": 29}, "adsorption_energy_eV": {"reaction": "SiH3Cl(g) → SiH3Cl*", "rev-vdW-DF2": -1.24, "r²SCAN+rVV10": -1.3, "optB88-vdW": -1.2, "RPBE": -0.63, "range": "0.67 eV, 61% of their mean size (0.10 eV without RPBE)", "signs": "agree"}, "formation_energy_eV": {"reaction": "SiH4(g) + HCl(g) → SiH3Cl* + H2(g)", "rev-vdW-DF2": -2.0, "r²SCAN+rVV10": -2.09, "optB88-vdW": -1.99, "RPBE": -1.32, "range": "0.77 eV, 42% of their mean size (0.10 eV without RPBE)", "signs": "agree"}, "desorption": {"about": "Whole, by detailed balance with an ideal gas, assuming that every collision sticks with no barrier, on 15 sites a nm². It may react sooner. The adsorbate's atoms vibrate harmonically on a rigid slab, with imaginary modes and those under 50 cm⁻¹ raised to that, which understates the entropy of what is loosely bound.", "°C": [200, 300, 400], "rev-vdW-DF2_zero_point_change_on_adsorbing_eV": -0.1, "free_energy_of_adsorption_at_10_Pa_eV": {"rev-vdW-DF2": [-0.12, 0.13, 0.38], "r²SCAN+rVV10": [-0.18, 0.07, 0.32], "optB88-vdW": [-0.08, 0.17, 0.42], "RPBE": [0.49, 0.74, 0.98]}, "log10_rate_constant_per_s": {"rev-vdW-DF2": [2.7, 5.1, 6.7], "r²SCAN+rVV10": [2.1, 4.6, 6.3], "optB88-vdW": [3.2, 5.5, 7.0], "RPBE": [9.2, 10.4, 11.3], "range": [7.1, 5.8, 5.0], "range_without_RPBE": [1.1, 0.9, 0.7]}}, "in_rev-vdW-DF2": {"bonded": "Si to 4 Sc and 1 Si; H to 2 Sc; H to 1 Sc (×2)", "bonds_to_the_slab_Å": {"Si1–Si(s)": [2.53], "Si1–Sc(s)": [2.79, 2.8, 3.11, 3.11], "H2–Sc(s)": [2.24, 2.24], "H3–Sc(s)": [2.17], "H4–Sc(s)": [2.17]}, "own_bonds_Å": {"Si1–H2": 1.66, "Si1–H3": 1.71, "Si1–H4": 1.71, "Si1–Cl5": 2.15}, "bader_charge_e": -1.35, "bader_charges_e": {"Si1": 1.37, "H2": -0.68, "H3": -0.64, "H4": -0.64, "Cl5": -0.77}, "work_function_eV": {"clean": 2.93, "with_it": 3.93}, "d_band_centre_of_the_bonded_atoms_when_clean_eV": 1.38, "largest_move_of_a_slab_atom_Å": 0.41, "wavenumbers_cm-1": "54 59 157 209 221 441 512 688 692 828 978 1030 1128 1168 1346", "poses_and_their_eV_above_it_on_the_structures_mesh": [["Si to 4 Sc and 1 Si; H to 2 Sc; H to 1 Sc (×2)", 0.0], ["Si to 4 Sc and 1 Si; H to 2 Sc (×2)", 0.02]], "structure_Å": "Si1 0.00 0.00 1.69; H2 1.21 -1.12 1.50; H3 1.26 1.13 1.45; H4 -1.03 -1.35 1.45; Cl5 0.12 -0.11 3.84; Si(s) 0.17 -0.16 -0.82; Sc(s) 0.00 2.33 0.15; Sc(s) -2.33 -0.19 0.15; Sc(s) 0.36 -2.67 0.14; Sc(s) 2.69 -0.13 0.14"}, "doubts": ["Some of these results are doubtful; see the notes after them."], "notes_on_the_results": {"doubts": ["In DFT 3 of its 5 starts didn't stay whole, and the lowest of those became SiH2Cl* + H*, so this minimum may be a high and short-lived one, whose energy is no guide to how strongly the face binds it."]}, "run_times": ["a search for a fragment's poses with the learned potential PET-MAD (69 atoms): 381 s on 16 vCPUs (Intel Xeon).", "relaxations with a learned potential, and not DFT (69 atoms): 14 s on one shared H100.", "rev-vdW-DF2 relaxation of a slab, 6 runs (64 to 69 atoms): 66 to 247 s each on 16 vCPUs (AMD EPYC, Intel Xeon).", "rev-vdW-DF2 single point on a slab, with a search for lower electronic states, 3 runs (64 to 69 atoms): 26 to 303 s each on 16 vCPUs (AMD EPYC, Intel Xeon).", "r²SCAN+rVV10 single point on a slab, with a search for lower electronic states, 2 runs (64 to 69 atoms): 99 to 120 s each on 16 vCPUs (AMD EPYC, Intel Xeon).", "optB88-vdW single point on a slab, with a search for lower electronic states, 2 runs (64 to 69 atoms): 34 to 51 s each on 16 vCPUs (AMD EPYC).", "RPBE single point on a slab, with a search for lower electronic states, 2 runs (64 to 69 atoms): 48 to 83 s each on 16 vCPUs (Intel Xeon).", "rev-vdW-DF2 force constants of an adsorbate by finite differences in the DFT code (69 atoms): 381 s on 16 vCPUs (AMD EPYC)."]}